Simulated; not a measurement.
{"subject": "Diffusion of B in place of Si, with one Si vacancy, along the coincidence interface of C54 TiSi2(001) with Ta-terminated WC-type TaN(0001)", "series": ["Vacancies, alone or with a guest, diffusing along the coincidence interface of C54 TiSi2(001) with Ta-terminated WC-type TaN(0001), in which the moving element changes", "Diffusion of B in place of Si, with one Si vacancy, along interfaces of TiSi2 (C54), in which the liner or cap changes"], "method": "Plane-wave PAW r²SCAN, at a cutoff of 510 eV, with no spin–orbit coupling, zero-point energy, tunnelling or entropy. The periodic cell has 259 sites and one defect, 12.6 Å from its images. Its size is fixed, as are the atoms at its second interface, 13.0 Å away through the TiSi2 and 11.2 Å on the other side. The perfect crystal's cell has 96 sites, and meshes that are about as dense. A learned potential proposed the defect's forms and the hops between them, some of several atoms at once, from 4.5 Å into the TiSi2, where heights are negative, to 1.0 Å beyond the interface. The guest wasn't tried on the sites of the TaN or inside that, where it may lie lower. An optimiser of ours then relaxed on r²SCAN's forces the forms that might be lowest, and the forms and saddles of the lowest routes, aiming at 0.03 eV/Å, on 4 k-points and with a Gaussian smearing of 0.25 eV. Those runs had no spin. Hops in which atoms pass from site to site in a ring round the cell, or that take an antisite about half its width from the rest of the defect, were left out. Each relaxed hop was traced from end to end, in steps that move no atom by more than about 1 Å, so a short one may have no points but its ends and its top. No frequencies were calculated. Each energy is a single point on 19 k-points, with a search for lower electronic states, extrapolated from a smearing of 0.15 eV. There the program solves a few k-points and interpolates to the rest, and the search's trials take a coarser mesh. The other methods are such single points on r²SCAN's deciding structures, on 19 k-points, scaled to their own volume of TiSi2: PBEsol (480 eV, lengths × 0.996) and RPBE (480 eV, lengths × 1.0114). Lengths, charges and moments are r²SCAN's. A route is a chain of hops that carries B on without end, at least partly along the named direction, and its migration barrier is its highest point over that defect's lowest form. A guest and its vacancy or extra atom travel together, within about half the cell's width, so routes on which they part are left out. Of the host's atoms only Si was sent from site to site, so forms and routes with antisites weren't sought, though any that turned up count. They could raise or lower the barrier. Each migration barrier counts from the lowest state in its own cell, so where the interface binds the mover it can have a higher one than the crystal and still carry more.", "known_errors": "In random cases without a gap, a second search, twice as hard and on another potential, changed the easiest direction's value by 0.03 eV on average (2% of the mean value), and by over 0.1 eV in 4 of 32, and the other direction's by 0.02 eV on average (1% of the mean value), and by over 0.1 eV in 3 of 32. In tests, mostly of metals' grain boundaries, a new search in a cell of about twice the area changed the easiest direction's value by 0.15 eV on average (8% of the mean value), and by over 0.1 eV in 7 of 12, and the other direction's by 0.13 eV on average (6% of the mean value), and by over 0.1 eV in 3 of 11. One ordered boundary or interface at 0 K isn't a real one, which is more disordered and has many routes. ", "lab_check": "This sort missed its lab check, of activation energies along wires' interfaces. Differences between liners or caps were off by 0.39 eV, or 128% of their measured size. Real liners and caps are often amorphous, and ours are crystals.", "clean_interface": {"method": "r²SCAN", "surface_cells_of_wire_and_partner": [7, 19], "angle_between_their_shortest_lattice_vectors_deg": 4.2, "wire_strain_percent": 0, "partner_principal_strains_percent": [-1.2, -1.8], "wire_thickness_A": 13.0, "partner_thickness_A": 11.1, "wire_atoms_in_a_full_layer": 21, "wire_atoms_added_at_the_interface": 0, "wires_outer_layers": [{"atoms": 21, "spacing_from_the_partners_first_layer_A": 2.35}], "pairs_across_the_interface": {"Si-N": {"shortest_A": 3.7}, "Si-Ta": {"shortest_A": 2.55, "within_3.37_A": {"pairs_per_nm2": 26.2, "mean_A": 2.8}}, "Ti-N": {"shortest_A": 3.95}, "Ti-Ta": {"shortest_A": 2.62, "within_3.96_A": {"pairs_per_nm2": 21.8, "mean_A": 3.23}}}, "work_of_separation_J_m2": 4.22, "work_of_parting_one_layer_within_the_wire_J_m2": 2.88, "found_by": "learned potentials' searches over translations and the number of the wire's formula units, with the lowest forms relaxed in r²SCAN. The orientation and termination were chosen, and the interface was kept sharp."}, "doubts": ["Some of these results are doubtful; see the notes after them."], "in_the_perfect_crystal": [{"defect": "B in place of Si, with one Si vacancy", "searched": {"PET-MAD": {"starts": 48, "forms": 48, "paths": 1036}, "r²SCAN": {"forms": 5, "paths": 4, "further_tops_looked_at": 47}}, "forms": [{"form": "A", "B": {"neighbours_A": {"Si": [2.06, 2.06]}, "next_atom_beyond_those_A": 2.42, "Voronoi_volume_A3": 14.7, "from_the_nearest_Si_site_A": 1.52, "Bader_charge_e": -1.66}, "emptiest_Si_site_before_it_was_emptied": {"neighbours_A": {"Si": [2.52, 2.52, 2.67, 2.79, 2.79, 3.19, 3.19, 3.19, 3.19], "Ti": [2.55, 2.55, 2.74, 2.74, 2.78]}, "next_atom_beyond_those_A": 4.18, "Voronoi_volume_A3": 13.9}, "nearest_atom_to_that_site_now_A": 1.52, "B_to_that_A": 1.52, "over_the_lowest_form_eV": {"r²SCAN": 0.0}}, {"form": "B", "B": {"neighbours_A": {"Si": [2.01, 2.04, 2.14]}, "next_atom_beyond_those_A": 2.41, "Voronoi_volume_A3": 12.6, "from_the_nearest_Si_site_A": 1.32, "Bader_charge_e": -1.89}, "emptiest_Si_site_before_it_was_emptied": {"neighbours_A": {"Si": [2.52, 2.52, 2.67, 2.79, 2.79, 3.19, 3.19, 3.19, 3.19], "Ti": [2.55, 2.55, 2.74, 2.74, 2.78]}, "next_atom_beyond_those_A": 4.18, "Voronoi_volume_A3": 13.9}, "nearest_atom_to_that_site_now_A": 2.51, "B_to_that_A": 3.75, "over_the_lowest_form_eV": {"r²SCAN": 0.11}}, {"form": "C", "B": {"neighbours_A": {"Si": [1.99, 2.02]}, "next_atom_beyond_those_A": 2.35, "Voronoi_volume_A3": 14.3, "from_the_nearest_Si_site_A": 1.22, "Bader_charge_e": -1.77}, "emptiest_Si_site_before_it_was_emptied": {"neighbours_A": {"Si": [2.52, 2.52, 2.67, 2.79, 2.79, 3.19, 3.19, 3.19, 3.19], "Ti": [2.55, 2.55, 2.74, 2.74, 2.78]}, "next_atom_beyond_those_A": 4.18, "Voronoi_volume_A3": 13.9}, "nearest_atom_to_that_site_now_A": 2.15, "B_to_that_A": 2.15, "over_the_lowest_form_eV": {"r²SCAN": 0.32}}, {"form": "D", "B": {"neighbours_A": {"Si": [2.02, 2.03, 2.14]}, "next_atom_beyond_those_A": 2.4, "Voronoi_volume_A3": 12.5, "from_the_nearest_Si_site_A": 1.33, "Bader_charge_e": -1.9}, "emptiest_Si_site_before_it_was_emptied": {"neighbours_A": {"Si": [2.52, 2.52, 2.67, 2.79, 2.79, 3.19, 3.19, 3.19, 3.19], "Ti": [2.55, 2.55, 2.74, 2.74, 2.78]}, "next_atom_beyond_those_A": 4.18, "Voronoi_volume_A3": 13.9}, "nearest_atom_to_that_site_now_A": 2.51, "B_to_that_A": 3.82, "over_the_lowest_form_eV": {"r²SCAN": 0.79}}], "main_hops": [{"hop": 1, "between_forms": ["D", "C"], "atoms_that_move_A": [["B", 2.24]], "B_at_the_top": {"neighbours_A": {"Si": [2.11, 2.21, 2.59], "Ti": [2.41, 2.48, 2.49, 2.49]}, "next_atom_beyond_those_A": 3.04, "Voronoi_volume_A3": 13.0, "Bader_charge_e": -1.25}, "top_over_its_two_ends_eV": {"r²SCAN": [0.05, 0.52]}, "top_over_the_lowest_form_eV": {"r²SCAN": 0.84}}, {"hop": 2, "between_forms": ["D", "B"], "atoms_that_move_A": [["Si", 2.68]], "Si_at_the_top": {"neighbours_A": {"Si": [2.4, 2.76, 2.89], "Ti": [2.52, 2.54, 2.76, 2.8]}, "next_atom_beyond_those_A": 3.15, "Voronoi_volume_A3": 17.8, "Bader_charge_e": -0.66}, "top_over_its_two_ends_eV": {"r²SCAN": [0.18, 0.86]}, "top_over_the_lowest_form_eV": {"r²SCAN": 0.97}}], "lowest_route_in_any_direction": {"hops_in_a_repeat": 8, "repeat_A": 4.75, "highest_hop": 2, "migration_barrier_eV": {"r²SCAN": 0.97, "PBEsol": 0.97, "RPBE": 0.87}}}], "at_the_interface": [{"defect": "B in place of Si, with one Si vacancy", "searched": {"PET-MAD": {"starts": 292, "forms": 486, "paths": 765}, "r²SCAN": {"forms": 54, "paths": 11, "further_tops_looked_at": 30}}, "forms": [{"form": "A", "B": {"height_A": -1.57, "neighbours_A": {"Si": [2.11, 2.14], "Ti": [2.29, 2.34, 2.34, 2.43], "Ta": [2.54]}, "next_atom_beyond_those_A": 2.78, "Voronoi_volume_A3": 11.3, "from_the_nearest_Si_site_A": 0.31, "Bader_charge_e": -1.68, "moment_muB": 0.0}, "emptiest_Si_site_before_it_was_emptied": {"height_A": -1.49, "neighbours_A": {"Si": [2.37, 2.63, 2.67, 2.97, 2.98, 3.11], "Ti": [2.42, 2.7, 2.7, 2.7], "Ta": [2.55]}, "next_atom_beyond_those_A": 3.83, "Voronoi_volume_A3": 14.1}, "nearest_atom_to_that_site_now_A": 1.82, "B_to_that_A": 5.22, "host_atoms_well_off_their_sites": 2, "over_the_lowest_form_eV": {"r²SCAN": 0.0}}, {"form": "B", "B": {"height_A": -1.56, "neighbours_A": {"Si": [2.11, 2.13], "Ti": [2.3, 2.33, 2.35, 2.43], "Ta": [2.51]}, "next_atom_beyond_those_A": 2.83, "Voronoi_volume_A3": 11.3, "from_the_nearest_Si_site_A": 0.29, "Bader_charge_e": -1.72, "moment_muB": 0.0}, "emptiest_Si_site_before_it_was_emptied": {"height_A": -1.49, "neighbours_A": {"Si": [2.37, 2.63, 2.67, 2.97, 2.98, 3.11], "Ti": [2.42, 2.7, 2.7, 2.7], "Ta": [2.55]}, "next_atom_beyond_those_A": 3.83, "Voronoi_volume_A3": 14.1}, "nearest_atom_to_that_site_now_A": 1.46, "B_to_that_A": 5.23, "host_atoms_well_off_their_sites": 5, "over_the_lowest_form_eV": {"r²SCAN": 0.07}}], "main_hops": [], "lowest_route_along_[110]": "None was finished.", "lowest_route_along_the_normal_to_[110]": "None was finished."}], "no_result": "These searches give no migration barrier along the interface.", "notes_on_the_results": {"doubts": ["For B in place of Si, with one Si vacancy, at the interface: in r²SCAN, the cell without the defect is magnetic, which may be an artefact."]}, "run_times": ["search for forms and paths on the learned potential PET-MAD (258 atoms): 20,332 s on 16 vCPUs (AMD EPYC).", "r²SCAN relaxations of forms, paths and saddles in the DFT code, 25 runs (258 atoms): 30 to 601 s each on one H100.", "force constants on the learned potential PET-MAD, from which DFT's optimiser starts, 23 runs (258 atoms): 86 to 520 s each on 8 vCPUs (AMD EPYC, AMD EPYC 9755, Intel Xeon).", "search for forms and paths on the learned potential PET-MAD, 20 runs (95 to 258 atoms): 2 to 8,073 s each on 8 vCPUs (AMD EPYC, AMD EPYC 9755, Intel Xeon).", "r²SCAN single point, with a search for lower electronic states, in the DFT code, 2 runs (258 atoms): 162 to 168 s each on one H100.", "PBEsol stresses of the perfect crystal, for its lattice, in the DFT code (6 atoms): 76 s on 16 vCPUs (AMD EPYC).", "PBEsol single point, with a search for lower electronic states, in the DFT code (258 atoms): 57 s on one H100.", "RPBE stresses of the perfect crystal, for its lattice, in the DFT code (6 atoms): 59 s on 16 vCPUs (AMD EPYC).", "RPBE single point, with a search for lower electronic states, in the DFT code (258 atoms): 70 s on one H100.", "r²SCAN single point, with a search for lower electronic states, in the DFT code (259 atoms): 185 s on one H200.", "PBEsol single point, with a search for lower electronic states, in the DFT code (259 atoms): 52 s on one H200.", "RPBE single point, with a search for lower electronic states, in the DFT code (259 atoms): 74 s on one H200.", "r²SCAN relaxations of forms, paths and saddles in the DFT code, 18 runs (95 atoms): 193 to 761 s each on 8 vCPUs (AMD EPYC 9755).", "r²SCAN single point, with a search for lower electronic states, in the DFT code, 7 runs (95 to 96 atoms): 461 to 681 s each on 8 vCPUs (AMD EPYC, AMD EPYC 9755).", "PBEsol single point, with a search for lower electronic states, in the DFT code, 3 runs (95 to 96 atoms): 241 to 344 s each on 8 vCPUs (AMD EPYC, AMD EPYC 9755).", "RPBE single point, with a search for lower electronic states, in the DFT code, 3 runs (95 to 96 atoms): 206 to 262 s each on 8 vCPUs (AMD EPYC, AMD EPYC 9755)."]}